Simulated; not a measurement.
{"material": "amorphous Hf₀.₈Al₀.₂O₁.₃₈N₀.₃₅ on monolayer WSe₂", "family": "amorphous insulators on monolayer channels", "design": {"channel": "WSe2", "host": "Hf", "guest": "Al", "share": 0.2, "nitrogen": 0.2}, "what": "one periodic stack of amorphous Hf₀.₈Al₀.₂O₁.₃₈N₀.₃₅ and monolayer WSe₂, with two interfaces", "formula": "Al9Hf37W12H8N17O66Se24", "method": "A stack is periodic, with one perfect trigonal prismatic sheet of 12 formula units between the two faces of a film of the insulator. The film was melted and quenched alone by the learned potential PET-MAD, with every mass set to 25 u, and four hydrogens on each face, which extra anions balance (two H₂O in an oxide). Restraints kept it within 21 Å, the anions apart, and each hydrogen on an anion near its face. That potential, with D3's dispersion, laid the sheet on the film and set the stack's height. Then r²SCAN+rVV10 relaxed its atoms for up to about eight steps at Γ, and r²SCAN at one other k-point lined up the sheet and the film's middle by the potentials at their atoms. The insulator's edges are medians over 6 cells of the glass alone, which PET-MAD quenched and r²SCAN relaxed. They are from PBE0 with 1/ε∞ of exact exchange, in one snapshot of PET-MAD's zero-point and 300 K vibrations. The sheet is cut from the 2H crystal, as r²SCAN+rVV10 relaxes that. Its edges are the free sheet's in HSE06, each moved as spin–orbit coupling moves r²SCAN's. The code is our DFT code, but for the crystal, the spin–orbit shifts and the glass's ε∞, which are VASP's.", "check_against_measurements": {"summary": "This method failed its check, against 20 barriers for holes by photoemission on MoS₂ and WS₂ of one or more layers. A change of insulator was 1.31 eV off (root mean square), where 0.5 was allowed and predicting no change gives 1.28. The values were 1.0 eV off, and the worst, one each of TiO₂ and ZnO, 2.5 eV. Three changes of channel on silica were 0.95 eV off, against 0.57. Six conduction edges by internal photoemission were from 0.4 eV too low to 1.4 eV too high. These figures are from before hydrogen was tethered to the anions in the melt. The channel's gap, which the barrier for electrons subtracts, is unchecked, as are the density, the permittivity and the bonds.", "properties": {}}, "caveats": ["The barriers rest on the dipoles of the film's faces, which the potential and the assumed amount of hydrogen set, and the standard errors leave that out. The potential feels no long-range field, and nothing keeps a film unpolarised. So a stack's barriers are for the film's middle, between faces whose own can differ by 2 eV. An insulator that is grown on a sheet may meet it quite differently, and its screening of the sheet's gap isn't included.", "A stack has a gap if r²SCAN gives it over 0.3 eV at its one k-point. The others are averaged in, and the mean is unsound if they are the majority.", "By our own rule, a cell is partly crystallised if its cations' strongest Bragg peak is over half a perfect crystal's. Glassy ones have 0.15 to 0.4 of it, and some lie between.", "The hybrid's gaps of these glasses can miss those of real films by about 2 eV either way. Silica's is 9.9 eV against a measured 8.9 (Afanas'ev and Stesmans, 2000).", "The quick quench leaves defects in some films, such as molecules of water, or silicon with under four anions."], "this_stack": {"electron_barrier_ev": 0.974, "hole_barrier_ev": 2.135, "r2scan_gap_at_one_k_point_ev": 2.28}, "mean_of_all_stacks": {"electron_barrier_ev": 1.366, "hole_barrier_ev": 1.744, "percent_with_a_gap": 100.0}, "partly_crystallised": false, "strongest_bragg_peak_of_the_cations": 0.254, "closest_pair_across_without_hydrogen": {"atoms": "Se–O", "angstrom": 2.99}, "hydrogens_on_no_anion": 0, "oxygens_with_two_or_more_hydrogens": 0, "quench_ps": 13.8, "structure_from_learned_potential": {"lattice_angstrom": [[11.424, 0.0, 0.0], [-5.712, 9.894, 0.0], [0.0, 0.0, 24.574]], "sites_fractional": [["W", 0.1666, 0.6781, 0.0622], ["Se", 0.8333, 0.3445, 0.9937], ["Se", 0.8334, 0.3453, 0.1284], ["W", 0.3339, 0.0117, 0.062], ["Se", 0.9993, 0.6783, 0.9948], ["Se", 0.9994, 0.6776, 0.1297], ["W", 0.1657, 0.177, 0.0617], ["Se", 0.8332, 0.8437, 0.9933], ["Se", 0.8321, 0.844, 0.1295], ["W", 0.3341, 0.5118, 0.0616], ["Se", 0.9996, 0.1773, 0.9939], ["Se", 0.9988, 0.1771, 0.1295], ["W", 0.4996, 0.8434, 0.0613], ["Se", 0.1666, 0.5106, 0.9948], ["Se", 0.1665, 0.5107, 0.1296], ["W", 0.5006, 0.3439, 0.0617], ["Se", 0.1667, 0.0104, 0.9941], ["Se", 0.1663, 0.011, 0.1297], ["W", 0.6664, 0.6774, 0.0614], ["Se", 0.3333, 0.3438, 0.9941], ["Se", 0.3339, 0.3451, 0.1284], ["W", 0.833, 0.0101, 0.0614], ["Se", 0.4998, 0.6773, 0.9935], ["Se", 0.5, 0.6779, 0.1294], ["W", 0.6664, 0.1775, 0.0615], ["Se", 0.3334, 0.8452, 0.9946], ["Se", 0.3341, 0.8444, 0.1296], ["W", 0.8329, 0.5114, 0.0616], ["Se", 0.5, 0.1772, 0.9939], ["Se", 0.5007, 0.1778, 0.1298], ["W", 0.9988, 0.8444, 0.062], ["Se", 0.6658, 0.5098, 0.994], ["Se", 0.6664, 0.511, 0.1295], ["W", 0.9994, 0.3437, 0.0617], ["Se", 0.6664, 0.0107, 0.9937], ["Se", 0.6659, 0.0095, 0.1285], ["O", 0.8626, 0.0146, 0.7051], ["N", 0.1291, 0.6047, 0.6177], ["N", 0.7702, 0.9215, 0.4122], ["N", 0.2356, 0.2383, 0.2553], ["O", 0.4302, 0.0735, 0.8657], ["Hf", 0.0511, 0.2181, 0.5547], ["Hf", 0.8218, 0.7831, 0.8056], ["Hf", 0.2315, 0.9353, 0.7254], ["N", 0.5941, 0.4665, 0.554], ["O", 0.9392, 0.4509, 0.7015], ["Hf", 0.1987, 0.3136, 0.4365], ["O", 0.6352, 0.9528, 0.3188], ["O", 0.9892, 0.8982, 0.4317], ["O", 0.1899, 0.4915, 0.7145], ["O", 0.6929, 0.2934, 0.8407], ["O", 0.4772, 0.4463, 0.349], ["O", 0.012, 0.165, 0.4018], ["Hf", 0.4416, 0.0183, 0.6276], ["Hf", 0.9451, 0.9793, 0.3606], ["O", 0.9054, 0.337, 0.4373], ["O", 0.9276, 0.5961, 0.5515], ["N", 0.6095, 0.9826, 0.6398], ["N", 0.2004, 0.3866, 0.5104], ["N", 0.7072, 0.4896, 0.7453], ["Hf", 0.5589, 0.1307, 0.8035], ["O", 0.1492, 0.0514, 0.3322], ["Al", 0.5556, 0.5468, 0.408], ["O", 0.9572, 0.7523, 0.6299], ["O", 0.9324, 0.977, 0.8125], ["Al", 0.2468, 0.7092, 0.2968], ["Hf", 0.1289, 0.6982, 0.8145], ["N", 0.1152, 0.7257, 0.724], ["Hf", 0.7577, 0.1174, 0.6973], ["N", 0.0778, 0.6494, 0.3389], ["O", 0.3545, 0.8351, 0.5808], ["O", 0.4927, 0.194, 0.3398], ["Hf", 0.9529, 0.4724, 0.4975], ["O", 0.7747, 0.4902, 0.642], ["O", 0.5205, 0.6755, 0.3864], ["Hf", 0.993, 0.426, 0.3574], ["O", 0.6208, 0.3171, 0.4502], ["O", 0.4253, 0.4601, 0.456], ["Hf", 0.7682, 0.6313, 0.576], ["Hf", 0.4997, 0.7994, 0.7639], ["Hf", 0.6326, 0.6343, 0.7121], ["O", 0.3985, 0.1648, 0.6643], ["O", 0.8602, 0.1272, 0.5173], ["Al", 0.2939, 0.0633, 0.8314], ["Al", 0.455, 0.8963, 0.5194], ["O", 0.8027, 0.7659, 0.5203], ["Hf", 0.178, 0.0176, 0.4644], ["O", 0.7357, 0.6427, 0.4168], ["O", 0.613, 0.996, 0.7774], ["N", 0.3768, 0.5758, 0.5893], ["N", 0.1808, 0.5035, 0.4], ["O", 0.7418, 0.6056, 0.8641], ["Hf", 0.597, 0.3339, 0.6813], ["O", 0.9881, 0.6163, 0.439], ["Hf", 0.9159, 0.422, 0.6206], ["Al", 0.2102, 0.5396, 0.5564], ["Hf", 0.2123, 0.7033, 0.4242], ["O", 0.034, 0.3607, 0.2915], ["N", 0.839, 0.76, 0.7238], ["N", 0.8627, 0.2205, 0.6293], ["O", 0.6315, 0.0693, 0.4238], ["Al", 0.7779, 0.1021, 0.2966], ["Hf", 0.5427, 0.7752, 0.6088], ["O", 0.0255, 0.0525, 0.6053], ["Hf", 0.8895, 0.6286, 0.3754], ["Hf", 0.3938, 0.4189, 0.5386], ["O", 0.384, 0.1062, 0.7674], ["O", 0.0288, 0.399, 0.5586], ["O", 0.1035, 0.1319, 0.4949], ["Hf", 0.0344, 0.1373, 0.7605], ["O", 0.2885, 0.1953, 0.4169], ["Hf", 0.3057, 0.4321, 0.6704], ["O", 0.2044, 0.1527, 0.8304], ["O", 0.8134, 0.2121, 0.3542], ["Al", 0.0269, 0.4027, 0.7554], ["Hf", 0.7152, 0.117, 0.5717], ["O", 0.3729, 0.2239, 0.5285], ["O", 0.4871, 0.4452, 0.6836], ["Hf", 0.5591, 0.8715, 0.3886], ["Hf", 0.7917, 0.4812, 0.8168], ["O", 0.1109, 0.3289, 0.8023], ["Hf", 0.3405, 0.548, 0.3463], ["O", 0.1844, 0.8982, 0.8083], ["O", 0.2444, 0.303, 0.603], ["Al", 0.8128, 0.8091, 0.4535], ["O", 0.9326, 0.0885, 0.2963], ["O", 0.9378, 0.8014, 0.3302], ["Hf", 0.208, 0.1317, 0.6468], ["N", 0.6968, 0.7398, 0.6317], ["O", 0.8021, 0.4371, 0.3546], ["O", 0.3541, 0.7545, 0.3572], ["Hf", 0.147, 0.8729, 0.3293], ["O", 0.179, 0.8939, 0.5177], ["O", 0.9824, 0.492, 0.8048], ["Hf", 0.8317, 0.1257, 0.4355], ["Hf", 0.6535, 0.2452, 0.3842], ["O", 0.4055, 0.8235, 0.4558], ["O", 0.2236, 0.3335, 0.346], ["O", 0.1504, 0.6868, 0.8917], ["Al", 0.0943, 0.2485, 0.2933], ["O", 0.6063, 0.2225, 0.614], ["O", 0.644, 0.211, 0.7232], ["O", 0.4555, 0.6928, 0.6916], ["O", 0.2225, 0.9377, 0.6326], ["O", 0.6016, 0.8905, 0.54], ["O", 0.3129, 0.7174, 0.79], ["N", 0.6185, 0.7207, 0.7834], ["O", 0.219, 0.8935, 0.4047], ["O", 0.2966, 0.5946, 0.276], ["O", 0.1648, 0.6266, 0.5055], ["O", 0.9366, 0.6862, 0.8043], ["O", 0.255, 0.8565, 0.2723], ["Hf", 0.9083, 0.6258, 0.7061], ["N", 0.1974, 0.2499, 0.7062], ["Hf", 0.3469, 0.2414, 0.3386], ["O", 0.0888, 0.9896, 0.7075], ["Hf", 0.5714, 0.2846, 0.5294], ["O", 0.3775, 0.8911, 0.6975], ["Hf", 0.2404, 0.6769, 0.6857], ["Hf", 0.8964, 0.8916, 0.6581], ["O", 0.914, 0.2261, 0.7506], ["O", 0.7822, 0.3247, 0.5406], ["N", 0.749, 0.1717, 0.2366], ["O", 0.517, 0.0685, 0.538], ["Hf", 0.1222, 0.7668, 0.5806], ["H", 0.2077, 0.157, 0.2305], ["H", 0.2887, 0.3199, 0.2304], ["H", 0.8093, 0.2719, 0.2306], ["H", 0.6532, 0.146, 0.2269], ["H", 0.2066, 0.3737, 0.8085], ["H", 0.6613, 0.5747, 0.8858], ["H", 0.1478, 0.1408, 0.8613], ["H", 0.162, 0.6363, 0.9204]]}, "structure_after_r2scan": {"lattice_angstrom": [[11.424, 0.0, 0.0], [-5.712, 9.894, 0.0], [0.0, 0.0, 24.574]], "sites_fractional": [["W", 0.1991, 0.6318, 0.062], ["Se", 0.8662, 0.2992, 0.9934], ["Se", 0.8672, 0.2984, 0.1288], ["W", 0.3658, 0.9655, 0.0615], ["Se", 0.0307, 0.6313, 0.9948], ["Se", 0.0326, 0.6319, 0.1302], ["W", 0.1997, 0.1318, 0.0611], ["Se", 0.8667, 0.7988, 0.9939], ["Se", 0.8659, 0.7999, 0.1297], ["W", 0.3664, 0.4665, 0.0615], ["Se", 0.0333, 0.1323, 0.993], ["Se", 0.0325, 0.1322, 0.1287], ["W", 0.5346, 0.7995, 0.0616], ["Se", 0.2003, 0.4668, 0.9932], ["Se", 0.1994, 0.4652, 0.1298], ["W", 0.5334, 0.2992, 0.0614], ["Se", 0.1991, 0.9643, 0.9935], ["Se", 0.2, 0.9661, 0.1299], ["W", 0.6997, 0.6321, 0.0618], ["Se", 0.3667, 0.2996, 0.9935], ["Se", 0.3667, 0.2992, 0.1289], ["W", 0.8654, 0.9657, 0.0612], ["Se", 0.5337, 0.6323, 0.9936], ["Se", 0.5333, 0.6329, 0.1297], ["W", 0.6994, 0.1317, 0.0613], ["Se", 0.3673, 0.799, 0.9945], ["Se", 0.3672, 0.7993, 0.1296], ["W", 0.8655, 0.4651, 0.0621], ["Se", 0.5327, 0.1326, 0.9933], ["Se", 0.5323, 0.1318, 0.1288], ["W", 0.033, 0.7992, 0.0622], ["Se", 0.6999, 0.4658, 0.9938], ["Se", 0.6991, 0.4651, 0.1301], ["W", 0.0339, 0.2997, 0.0609], ["Se", 0.6994, 0.9658, 0.9928], ["Se", 0.6998, 0.9662, 0.1298], ["O", 0.8598, 0.0299, 0.7027], ["N", 0.1235, 0.62, 0.6186], ["N", 0.7488, 0.9232, 0.4105], ["N", 0.2212, 0.2504, 0.2569], ["O", 0.4529, 0.0562, 0.8665], ["Hf", 0.038, 0.2292, 0.5553], ["Hf", 0.8329, 0.8109, 0.805], ["Hf", 0.2429, 0.9756, 0.7288], ["N", 0.5888, 0.4886, 0.5476], ["O", 0.9362, 0.4685, 0.6997], ["Hf", 0.1852, 0.3116, 0.439], ["O", 0.6184, 0.958, 0.3183], ["O", 0.9587, 0.8858, 0.4271], ["O", 0.182, 0.5093, 0.7168], ["O", 0.694, 0.3206, 0.8405], ["O", 0.4554, 0.4475, 0.3503], ["O", 0.9934, 0.1596, 0.4019], ["Hf", 0.4304, 0.0314, 0.6257], ["Hf", 0.9199, 0.978, 0.3563], ["O", 0.8809, 0.3414, 0.4381], ["O", 0.9187, 0.608, 0.5498], ["N", 0.6007, 0.9956, 0.6378], ["N", 0.1886, 0.3949, 0.5111], ["N", 0.7098, 0.5109, 0.7431], ["Hf", 0.5727, 0.1496, 0.8049], ["O", 0.1267, 0.0527, 0.3323], ["Al", 0.5331, 0.5454, 0.4096], ["O", 0.9551, 0.7659, 0.6277], ["O", 0.9583, 0.0071, 0.8101], ["Al", 0.2286, 0.7099, 0.2956], ["Hf", 0.1279, 0.7199, 0.8144], ["N", 0.1123, 0.7548, 0.7249], ["Hf", 0.7487, 0.1274, 0.6956], ["N", 0.0587, 0.6547, 0.3374], ["O", 0.3443, 0.848, 0.5777], ["O", 0.4771, 0.2004, 0.3412], ["Hf", 0.9417, 0.4828, 0.497], ["O", 0.7654, 0.5007, 0.6396], ["O", 0.497, 0.6753, 0.3902], ["Hf", 0.9739, 0.4335, 0.3583], ["O", 0.5889, 0.3074, 0.4536], ["O", 0.4047, 0.452, 0.4578], ["Hf", 0.7613, 0.6457, 0.5743], ["Hf", 0.4989, 0.8167, 0.7609], ["Hf", 0.6376, 0.6508, 0.7123], ["O", 0.3849, 0.16, 0.6757], ["O", 0.8512, 0.1402, 0.5151], ["Al", 0.3146, 0.0688, 0.844], ["Al", 0.4464, 0.9104, 0.5174], ["O", 0.7928, 0.782, 0.52], ["Hf", 0.1451, 0.0071, 0.4562], ["O", 0.7129, 0.6422, 0.4177], ["O", 0.6204, 0.0141, 0.7708], ["N", 0.3759, 0.5985, 0.5847], ["N", 0.1593, 0.5095, 0.4012], ["O", 0.7162, 0.6224, 0.8567], ["Hf", 0.59, 0.3473, 0.6842], ["O", 0.9739, 0.6236, 0.4382], ["Hf", 0.9063, 0.4329, 0.6194], ["Al", 0.2014, 0.5538, 0.5564], ["Hf", 0.1964, 0.7129, 0.4231], ["O", 0.0184, 0.3673, 0.2941], ["N", 0.8476, 0.778, 0.7246], ["N", 0.8559, 0.2314, 0.626], ["O", 0.6141, 0.0713, 0.4241], ["Al", 0.758, 0.1106, 0.2961], ["Hf", 0.5414, 0.7902, 0.6077], ["O", 0.0249, 0.0703, 0.6043], ["Hf", 0.8718, 0.6369, 0.3758], ["Hf", 0.3826, 0.438, 0.5433], ["O", 0.3981, 0.1373, 0.7783], ["O", 0.0193, 0.4137, 0.5572], ["O", 0.096, 0.1387, 0.4948], ["Hf", 0.0277, 0.1565, 0.7542], ["O", 0.2732, 0.1908, 0.4176], ["Hf", 0.2971, 0.448, 0.6753], ["O", 0.2397, 0.1528, 0.8718], ["O", 0.7971, 0.2165, 0.3553], ["Al", 0.0192, 0.4196, 0.7555], ["Hf", 0.7054, 0.1272, 0.5692], ["O", 0.3647, 0.2436, 0.5627], ["O", 0.4833, 0.4615, 0.6833], ["Hf", 0.541, 0.8756, 0.3878], ["Hf", 0.7896, 0.5075, 0.8165], ["O", 0.0992, 0.3389, 0.8015], ["Hf", 0.3195, 0.5494, 0.348], ["O", 0.1961, 0.9223, 0.8087], ["O", 0.2213, 0.3315, 0.6068], ["Al", 0.7868, 0.8091, 0.4521], ["O", 0.9127, 0.0949, 0.2951], ["O", 0.9141, 0.8017, 0.326], ["Hf", 0.2174, 0.1555, 0.6379], ["N", 0.6974, 0.756, 0.6325], ["O", 0.7817, 0.4442, 0.358], ["O", 0.3352, 0.7571, 0.3564], ["Hf", 0.1242, 0.8723, 0.3226], ["O", 0.1687, 0.8997, 0.51], ["O", 0.9787, 0.5153, 0.8024], ["Hf", 0.8158, 0.1303, 0.4335], ["Hf", 0.6358, 0.2498, 0.3868], ["O", 0.3898, 0.8338, 0.4546], ["O", 0.2039, 0.3337, 0.3498], ["O", 0.1793, 0.7166, 0.8892], ["Al", 0.0771, 0.2541, 0.2953], ["O", 0.5908, 0.2369, 0.6157], ["O", 0.6469, 0.2301, 0.7225], ["O", 0.4479, 0.7111, 0.6888], ["O", 0.2192, 0.9605, 0.6223], ["O", 0.5946, 0.9061, 0.5378], ["O", 0.3089, 0.733, 0.7839], ["N", 0.6236, 0.7447, 0.7798], ["O", 0.1972, 0.8962, 0.3983], ["O", 0.2781, 0.5937, 0.2772], ["O", 0.1536, 0.6393, 0.5055], ["O", 0.9409, 0.7145, 0.8195], ["O", 0.2384, 0.856, 0.2689], ["Hf", 0.9123, 0.6439, 0.6998], ["N", 0.1999, 0.2646, 0.706], ["Hf", 0.3293, 0.2435, 0.339], ["O", 0.0941, 0.0102, 0.7023], ["Hf", 0.5615, 0.3005, 0.5349], ["O", 0.3704, 0.9113, 0.6964], ["Hf", 0.234, 0.6983, 0.6886], ["Hf", 0.9026, 0.9093, 0.6576], ["O", 0.9081, 0.2446, 0.7464], ["O", 0.7675, 0.3381, 0.5418], ["N", 0.723, 0.1876, 0.2403], ["O", 0.5083, 0.0824, 0.538], ["Hf", 0.1211, 0.7805, 0.5765], ["H", 0.1963, 0.1747, 0.2294], ["H", 0.2758, 0.3369, 0.2346], ["H", 0.7811, 0.2869, 0.2318], ["H", 0.6275, 0.1541, 0.2273], ["H", 0.1879, 0.3869, 0.8171], ["H", 0.6213, 0.5906, 0.8618], ["H", 0.1421, 0.1066, 0.8703], ["H", 0.2544, 0.7329, 0.9122]]}, "definitions": "The barrier for holes is the channel's valence edge less the insulator's, and that for electrons is the insulator's conduction edge less the channel's. By our own rule, the glass's valence edge passes over one filled level for every 20 anions, which in oxides usually puts it 0.2 to 0.7 eV under the highest, and with nitrogen can put it further. Its conduction edge passes over up to as many empty levels that are spread over fewer than ten atoms.", "run_times": ["r²SCAN and HSE06 on the channel in our DFT code, 2 runs (3 to 12 atoms): 24 to 45 s each on 16 vCPUs (AMD EPYC, Intel Xeon).", "melt, quench and vibrations of the glass with PET-MAD, 6 runs (109 atoms): 2,021 to 3,197 s each on 4 vCPUs (AMD EPYC).", "r²SCAN relaxation of the glass in our DFT code, 6 runs (109 atoms): 165 to 440 s each on 16 vCPUs (AMD EPYC).", "levels of the glass in our DFT code, once with HSE06 and twice with dielectric-dependent PBE0, 6 runs (109 atoms): 573 to 859 s each on 16 vCPUs (AMD EPYC, Intel Xeon).", "melt and quench of the film with PET-MAD, 16 runs (137 atoms): 1,731 to 6,063 s each on 4 vCPUs (AMD EPYC).", "relaxation of the sheet on the film with PET-MAD and D3, 16 runs (173 atoms): 442 to 648 s each on 4 vCPUs (AMD EPYC).", "r²SCAN+rVV10 relaxation of the stack in our DFT code, 16 runs (173 atoms): 139 to 261 s each on 16 vCPUs (AMD EPYC, Intel Xeon)."]}